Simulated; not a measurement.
{"material": "R-3m PtTe(0001) on C2/m TiO(001)", "family": "joints between two conductors", "design": {"substrate": "TiO", "film": "PtTe", "fit": 1}, "method": "One abrupt interface between two stoichiometric slabs in vacuum, at 0 K, with the film strained to the substrate. Indices are on the axes of each space group's standard setting. Each crystal was relaxed beforehand in r²SCAN+rVV10 in VASP. The learned potential PET-MAD ranked its faces and endings, and with D3 chose the arrangement, and but for magnetic metals and some other magnets set the film's thinning and inner displacements and each slab's far face, which DFT holds as they are. r²SCAN+rVV10 in our DFT code (PAW, 480 eV, dipole correction) relaxed up to 6 Å on each side of the interface, and the same atoms of each slab alone, for up to three pairs of endings. The values are those of the pair with the highest work of separation less the cost of its two cuts, which is the potential's less what the bare slabs gain in DFT.", "check_against_measurements": {"summary": "The works were compared with published values for 30 pairs. The 6 pairs of solid elements, whose values rest on estimated surface energies, were 0.27 J/m² off (root mean square), but the 24 of a metal on a carbide, nitride or boride, mostly measured as liquid drops and then raised by 28% (the median by which the solid metals' calculated surface energies exceed their liquids' measured surface tensions), were 1.3 J/m² too high on average, and their differences hardly beat predicting none (1.15 against 1.26 J/m²). The work functions of 41 faces, nearly all of elements, were 0.31 eV off, and 0.11 eV too low on average. Works between other compounds, and the distance, are unchecked. About a fifth of the library was added after this comparison: most of its magnets, ordered alloys and semimetals, every crystal of over 24 atoms, and those with Pr, Nd or a noble gas.", "properties": {"work of separation": {"bar": "missed, with an error in a change of 1.18 J/m², against a bar of 0.45 and 1.44 for predicting no change", "least_change_taken_as_resolved": "1.45 J/m²"}, "contact potential": {"bar": "missed, with an error in a change of 0.41 eV, against a bar of 0.30 and 0.82 for predicting no change", "least_change_taken_as_resolved": "0.45 eV"}}}, "warnings": ["Nothing tests how far the two crystals would react in time, or whether this interface could be grown. Other faces, endings or oxygen contents can give very different values."], "substrate": {"formula": "TiO", "space_group": "C2/m", "lattice_lengths_A": [9.291, 4.128, 5.825], "face": "(001)", "cells_in_the_ending": 1, "outer_planes_before_relaxing": "TiO, TiO at 0.9 Å, Ti at 1.8 Å, TiO at 2.7 Å", "on_the_relaxed_bare_face": "each element's outermost atom lies at a depth of 0.0 Å for O and 0.2 Å for Ti", "bare_work_function_eV": 2.86}, "film": {"formula": "PtTe", "space_group": "R-3m", "lattice_lengths_A": [3.96, 3.96, 20.328], "face": "(0001)", "cells_in_the_ending": 1, "outer_planes_before_relaxing": "Te, Pt at 1.2 Å, Pt at 2.7 Å", "on_the_relaxed_bare_face": "each element's outermost atom lies at a depth of 0.0 Å for Te and 1.3 Å for Pt", "note": "The lattice lengths are the unstrained crystal's, and the bare levels the strained film's.", "bare_work_function_eV": 4.66}, "fit": "6 cells of PtTe(0001) on 4 of TiO(001), with [2-1-10] along [130], in 76.7 Å² and 168 atoms; the film is strained by −1.2% and −4.8% in the plane and +4.5% along its normal", "values": {"work_of_separation_J_per_m2": 1.47, "shortest_distance_across_A": 2.73, "contact_potential_eV": 1.8}, "standard_errors": {}, "definitions": {"work_of_separation_J_per_m2": "The energy to part the interface into two relaxed slabs, with the film still strained.", "shortest_distance_across_A": "The shortest distance between an atom of the substrate and one of the film.", "contact_potential_eV": "The film's work function less the substrate's, on the bare faces that join."}, "search": ["the learned potential PET-MAD, with D3's dispersion, relaxed 32 placings of 2 pairs of endings, and has a work of separation of 1.52 J/m² for this one", "TiO ends, before relaxing and in one cell of its face, in TiO, TiO at 0.9 Å, Ti at 1.8 Å, TiO at 2.7 Å", "PtTe ends, before relaxing and in one cell of its face, in Te, Pt at 1.2 Å, Pt at 2.7 Å"], "other_endings": ["in the same DFT with TiO ending in O, TiO at 1.0 Å, TiO at 1.9 Å, Ti at 2.8 Å, which ranks 0.88 J/m² behind: contact potential +0.67 eV and work of separation 0.57 J/m², with a bare work function of 3.99 eV for TiO and Te–O nearest across (its joined cell's furthest atom, of O, moved 0.44 Å)"], "bonding": "shortest distance across 2.73 Å (Te–Ti, the film's atom first); contacts within 1.17 times their covalent radii and 0.7 Å of both atoms' shortest: Te–Ti 14.3 per nm² at 2.73–3.42 Å, Pt–Ti 1.3 per nm² at 3.38 Å", "structure": {"cell_A": [[-6.192, 4.645, 0.0], [-4.128, -9.291, 0.0], [0.0, 0.0, 43.2]], "symbols": "O O Ti Ti O Ti O Ti Ti O O O Ti Ti O Ti O Ti Ti O O O Ti Ti O Ti O Ti Ti O O O Ti Ti O Ti O Ti Ti O O O Ti Ti O Ti O Ti Ti O O O Ti Ti O Ti O Ti Ti O O O Ti Ti O Ti O Ti Ti O O O Ti Ti O Ti O Ti Ti O O O Ti Ti O Ti O Ti Ti O O O Ti Ti O Ti O Ti Ti O O O Ti Ti O Ti O Ti Ti O O O Ti Ti O Ti O Ti Ti O Te Pt Pt Te Te Pt Pt Te Te Pt Pt Te Te Pt Pt Te Te Pt Pt Te Te Pt Pt Te Te Pt Pt Te Te Pt Pt Te Te Pt Pt Te Te Pt Pt Te Te Pt Pt Te Te Pt Pt Te", "substrate_atoms": 120, "positions_from_the_learned_potential_A": [[-6.2, -4.26, 7.06], [-4.13, -2.45, 7.9], [-6.19, -2.6, 7.81], [-4.13, -0.55, 8.62], [-6.19, -0.73, 8.77], [-4.14, -3.49, 9.68], [-4.13, -1.64, 10.56], [-6.19, -1.8, 10.61], [-6.19, -4.43, 11.48], [-4.13, -4.53, 11.51], [-6.19, -2.61, 12.42], [-4.13, -0.68, 13.36], [-6.19, -0.83, 13.4], [-6.19, -3.39, 14.24], [-4.13, -3.62, 14.34], [-4.13, -1.74, 15.2], [-6.19, -4.5, 16.06], [-6.19, -0.09, 16.15], [-6.19, -2.65, 16.99], [-4.13, -2.8, 17.04], [-6.19, -0.88, 17.98], [-6.2, -3.61, 18.88], [-4.14, -3.7, 18.91], [-6.19, -1.71, 19.81], [-4.12, -1.81, 19.81], [-6.18, -4.57, 20.78], [-6.18, -2.74, 21.69], [-4.13, -2.81, 21.62], [-6.26, -0.99, 22.7], [-4.03, -0.99, 22.45], [-2.07, -4.26, 7.06], [-6.19, 2.2, 7.9], [-2.06, -2.6, 7.81], [-6.19, 4.09, 8.62], [-2.07, -0.73, 8.77], [-6.2, 1.16, 9.68], [-6.19, 3.0, 10.56], [-2.06, -1.8, 10.61], [-2.06, -4.43, 11.48], [-6.19, 0.12, 11.51], [-2.06, -2.61, 12.42], [-6.19, 3.96, 13.36], [-2.06, -0.83, 13.4], [-2.06, -3.39, 14.24], [-6.19, 1.02, 14.34], [-6.19, 2.9, 15.2], [-2.06, -4.5, 16.06], [-2.06, -0.09, 16.15], [-2.06, -2.65, 16.99], [-6.19, 1.85, 17.04], [-2.07, -0.86, 17.97], [-2.06, -3.61, 18.85], [-6.18, 0.94, 18.91], [-2.06, -1.71, 19.77], [-6.19, 2.83, 19.8], [-2.07, -4.59, 20.71], [-2.06, -2.77, 21.57], [-6.18, 1.82, 21.63], [-2.0, -1.05, 22.61], [-6.18, 3.68, 22.47], [-4.14, 0.38, 7.06], [-6.19, -7.09, 7.9], [-4.13, 2.05, 7.81], [-6.19, -5.2, 8.62], [-8.26, -5.37, 8.77], [-2.07, 1.16, 9.68], [-6.19, -6.29, 10.56], [-4.13, 2.85, 10.61], [-4.13, 0.22, 11.48], [-2.06, 0.12, 11.51], [-4.13, 2.03, 12.42], [-6.19, -5.33, 13.36], [-8.26, -5.47, 13.4], [-4.13, 1.26, 14.24], [-2.06, 1.02, 14.34], [-6.19, -6.39, 15.2], [-4.13, 0.14, 16.06], [-8.26, -4.74, 16.15], [-4.13, 1.99, 16.99], [-6.19, -7.44, 17.04], [-8.25, -5.51, 17.98], [-4.12, 1.02, 18.87], [-2.06, 0.95, 18.92], [-4.12, 2.92, 19.78], [-6.19, -6.46, 19.83], [-4.13, 0.05, 20.78], [-4.12, 1.88, 21.66], [-6.18, -7.47, 21.67], [-8.27, -5.58, 22.5], [-6.24, -5.62, 22.49], [-4.14, -8.91, 7.06], [-8.26, -2.45, 7.9], [-4.13, -7.24, 7.81], [-8.26, -0.55, 8.62], [-4.13, -5.37, 8.77], [-8.26, -3.49, 9.68], [-8.26, -1.64, 10.56], [-4.13, -6.44, 10.61], [-4.13, -9.07, 11.48], [-8.26, -4.53, 11.51], [-4.13, -7.26, 12.42], [-8.26, -0.68, 13.36], [-4.13, -5.47, 13.4], [-4.13, -8.03, 14.24], [-8.26, -3.62, 14.34], [-8.26, -1.74, 15.2], [-4.13, -9.15, 16.06], [-4.13, -4.74, 16.15], [-4.13, -7.3, 16.99], [-8.26, -2.8, 17.04], [-4.14, -5.52, 17.98], [-4.12, -8.26, 18.88], [-8.25, -3.69, 18.93], [-4.13, -6.36, 19.79], [-8.26, -1.82, 19.83], [-4.13, -9.24, 20.74], [-4.13, -7.41, 21.66], [-8.25, -2.76, 21.74], [-4.13, -5.64, 22.58], [-8.29, -0.82, 22.47], [-0.66, -1.25, 36.14], [-4.66, 3.1, 34.8], [-5.9, 1.27, 33.27], [-3.7, 0.98, 31.93], [-4.56, 2.95, 29.06], [-5.91, 1.15, 27.77], [-6.81, 3.21, 26.25], [-4.56, 2.86, 25.05], [-4.45, -6.67, 36.14], [-8.44, -2.32, 34.8], [-9.68, -4.15, 33.27], [-7.48, -4.44, 31.93], [-8.39, -2.44, 29.1], [-9.58, -4.3, 27.72], [-4.22, -6.89, 26.18], [-8.24, -2.78, 24.61], [-4.1, -2.79, 36.14], [-1.9, -3.09, 34.8], [-3.15, -4.92, 33.27], [-7.14, -0.57, 31.93], [-1.9, -3.22, 29.16], [-3.14, -5.06, 27.82], [-3.89, -2.94, 26.4], [-1.77, -3.24, 24.74], [-3.76, 1.08, 36.14], [-1.56, 0.78, 34.8], [-2.8, -1.05, 33.27], [-0.6, -1.35, 31.93], [-1.4, 0.71, 29.15], [-2.72, -1.11, 27.88], [-3.63, 0.88, 26.37], [-1.57, 0.66, 24.81], [-7.54, -4.34, 36.14], [-5.34, -4.64, 34.8], [-6.59, -6.47, 33.27], [-4.39, -6.77, 31.93], [-5.33, -4.69, 29.19], [-6.43, -6.57, 27.77], [-7.35, -4.58, 26.25], [-5.05, -4.73, 25.04], [-7.2, -0.47, 36.14], [-5.0, -0.77, 34.8], [-6.24, -2.6, 33.27], [-4.04, -2.9, 31.93], [-4.96, -0.83, 29.17], [-6.19, -2.67, 27.78], [-7.23, -0.7, 26.24], [-4.97, -0.96, 25.17]], "relaxed_positions_A": [[-6.2, -4.26, 7.06], [-4.13, -2.45, 7.9], [-6.19, -2.6, 7.81], [-4.13, -0.55, 8.62], [-6.19, -0.73, 8.77], [-4.14, -3.49, 9.68], [-4.13, -1.64, 10.56], [-6.19, -1.8, 10.61], [-6.19, -4.43, 11.48], [-4.13, -4.53, 11.51], [-6.19, -2.61, 12.42], [-4.13, -0.68, 13.36], [-6.19, -0.83, 13.4], [-6.19, -3.39, 14.24], [-4.13, -3.62, 14.34], [-4.13, -1.74, 15.2], [-6.19, -4.5, 16.06], [-6.19, -0.09, 16.15], [-6.19, -2.65, 16.99], [-4.13, -2.8, 17.04], [-6.19, -0.88, 17.98], [-6.21, -3.58, 18.91], [-4.15, -3.72, 18.95], [-6.21, -1.65, 19.81], [-4.13, -1.89, 19.88], [-6.2, -4.62, 20.78], [-6.19, -2.71, 21.64], [-4.15, -2.95, 21.67], [-6.36, -1.01, 22.88], [-4.04, -1.1, 22.46], [-2.07, -4.26, 7.06], [-6.19, 2.2, 7.9], [-2.06, -2.6, 7.81], [-6.19, 4.09, 8.62], [-2.07, -0.73, 8.77], [-6.2, 1.16, 9.68], [-6.19, 3.0, 10.56], [-2.06, -1.8, 10.61], [-2.06, -4.43, 11.48], [-6.19, 0.12, 11.51], [-2.06, -2.61, 12.42], [-6.19, 3.96, 13.36], [-2.06, -0.83, 13.4], [-2.06, -3.39, 14.24], [-6.19, 1.02, 14.34], [-6.19, 2.9, 15.2], [-2.06, -4.5, 16.06], [-2.06, -0.09, 16.15], [-2.06, -2.65, 16.99], [-6.19, 1.85, 17.04], [-2.08, -0.86, 17.96], [-2.07, -3.58, 18.88], [-6.19, 0.91, 18.95], [-2.07, -1.65, 19.77], [-6.2, 2.74, 19.88], [-2.07, -4.63, 20.7], [-2.09, -2.78, 21.5], [-6.21, 1.67, 21.74], [-2.02, -1.06, 22.57], [-6.17, 3.62, 22.47], [-4.14, 0.38, 7.06], [-6.19, -7.09, 7.9], [-4.13, 2.05, 7.81], [-6.19, -5.2, 8.62], [-8.26, -5.37, 8.77], [-2.07, 1.16, 9.68], [-6.19, -6.29, 10.56], [-4.13, 2.85, 10.61], [-4.13, 0.22, 11.48], [-2.06, 0.12, 11.51], [-4.13, 2.03, 12.42], [-6.19, -5.33, 13.36], [-8.26, -5.47, 13.4], [-4.13, 1.26, 14.24], [-2.06, 1.02, 14.34], [-6.19, -6.39, 15.2], [-4.13, 0.14, 16.06], [-8.26, -4.74, 16.15], [-4.13, 1.99, 16.99], [-6.19, -7.44, 17.04], [-8.26, -5.52, 17.98], [-4.14, 1.05, 18.91], [-2.08, 0.92, 18.96], [-4.14, 2.98, 19.8], [-6.21, -6.52, 19.89], [-4.13, -0.01, 20.78], [-4.15, 1.84, 21.61], [-6.2, -7.62, 21.69], [-8.28, -5.61, 22.52], [-6.25, -5.73, 22.5], [-4.14, -8.91, 7.06], [-8.26, -2.45, 7.9], [-4.13, -7.24, 7.81], [-8.26, -0.55, 8.62], [-4.13, -5.37, 8.77], [-8.26, -3.49, 9.68], [-8.26, -1.64, 10.56], [-4.13, -6.44, 10.61], [-4.13, -9.07, 11.48], [-8.26, -4.53, 11.51], [-4.13, -7.26, 12.42], [-8.26, -0.68, 13.36], [-4.13, -5.47, 13.4], [-4.13, -8.03, 14.24], [-8.26, -3.62, 14.34], [-8.26, -1.74, 15.2], [-4.13, -9.15, 16.06], [-4.13, -4.74, 16.15], [-4.13, -7.3, 16.99], [-8.26, -2.8, 17.04], [-4.14, -5.52, 17.98], [-4.13, -8.22, 18.9], [-8.26, -3.73, 18.97], [-4.15, -6.29, 19.81], [-8.27, -1.88, 19.88], [-4.14, -9.3, 20.72], [-4.14, -7.45, 21.59], [-8.27, -2.87, 21.75], [-4.19, -5.69, 22.6], [-8.36, -0.93, 22.45], [-0.49, -1.36, 36.13], [-4.48, 2.99, 34.8], [-5.72, 1.16, 33.27], [-3.52, 0.86, 31.93], [-4.43, 2.9, 29.0], [-5.78, 1.07, 27.75], [-6.71, 3.11, 26.21], [-4.44, 2.81, 25.09], [-4.27, -6.78, 36.13], [-8.26, -2.43, 34.8], [-9.51, -4.26, 33.27], [-7.3, -4.56, 31.93], [-8.21, -2.54, 29.03], [-9.49, -4.36, 27.7], [-4.1, -6.92, 26.1], [-8.15, -2.88, 24.58], [-3.93, -2.91, 36.13], [-1.73, -3.2, 34.8], [-2.97, -5.04, 33.27], [-6.96, -0.68, 31.93], [-1.75, -3.29, 29.12], [-3.0, -5.15, 27.81], [-3.65, -3.0, 26.39], [-1.48, -3.34, 24.51], [-3.58, 0.96, 36.13], [-1.38, 0.67, 34.8], [-2.63, -1.16, 33.27], [-0.42, -1.46, 31.93], [-1.27, 0.68, 29.16], [-2.56, -1.15, 27.92], [-3.47, 0.83, 26.38], [-1.43, 0.58, 24.81], [-7.37, -4.45, 36.13], [-5.17, -4.75, 34.8], [-6.41, -6.58, 33.27], [-4.21, -6.88, 31.93], [-5.17, -4.71, 29.16], [-6.28, -6.61, 27.78], [-7.23, -4.62, 26.26], [-4.94, -4.7, 25.04], [-7.02, -0.58, 36.13], [-4.82, -0.88, 34.8], [-6.07, -2.71, 33.27], [-3.86, -3.01, 31.93], [-4.79, -0.86, 29.18], [-6.01, -2.69, 27.75], [-7.11, -0.76, 26.16], [-4.8, -1.03, 25.21]], "largest_force_eV_per_A": 0.078}, "run_times": ["structure search with the learned potential PET-MAD and D3 (168 atoms): 277 s on 16 vCPUs (AMD EPYC).", "r²SCAN+rVV10 relaxation of a slab in our DFT code, 5 runs (48 to 168 atoms): 58 to 1,173 s each on 16 vCPUs (AMD EPYC, Intel Xeon).", "r²SCAN+rVV10 single point of a slab in our DFT code, 5 runs (48 to 168 atoms): 97 to 414 s each on 16 vCPUs (AMD EPYC)."]}